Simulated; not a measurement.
{"formula": "Ba2HfVS6", "space_group": "Fm-3m", "property": "magnetocrystalline anisotropy and orbital moments", "method": {"name": "r²SCAN with spin–orbit coupling, by second variation with a local stand-in for r²SCAN's exchange–correlation kernel in the spins' response", "program": "dft", "known_error": "We haven't tested its orbital moments against measurements."}, "notes": ["Orbital moments are means over a site's atoms, within atomic spheres, in second variation, and positive where parallel to the atom's spin.", "The finest k-mesh has 216 points, with 131 empty bands and a smearing of 0.1 eV.", "The remaining notes are on the crystal's structure and ground state.", "Without a U, r²SCAN can turn an insulating sulfide or selenide with moments into a metal, as r²SCAN did GaV₄S₈ in our tests, though most such metals had no gap in HSE06 either.", "r²SCAN can give a metal moments that are too large, or that the real one lacks, and can choose the wrong order."], "caution": "The crystal's structure or ground state is in some doubt; see the notes after the results.", "values": {"anisotropy_constant_MJ_per_m3": null, "spin_magnetisation_T": 0.05, "orbital_moments_μB": {"spins along a": {"Hf": -0.003, "V": -0.04}}}, "structure": {"cell": {"a": 9.733}, "sites": [["Ba", "8c", 0.25, 0.25, 0.25], ["Hf", "4a", 0, 0, 0], ["V", "4b", 0.5, 0.5, 0.5], ["S", "24e", 0.2561, 0, 0]], "relaxed_in": "r²SCAN", "starting_structure": "a calculated one from the Alexandria database"}, "ground_state": {"method": "r²SCAN", "program": "dft", "energy_above_hull_meV_per_atom": 99, "magnetic_order": "ferromagnetic"}, "notes_on_the_results": {"notes": ["Spin–orbit coupling is added to the collinear state by second variation. In r²SCAN the spin moments within atomic spheres are V 1.18, S −0.05 μB.", "The crystal and its order are cubic, so to second order in the coupling no direction is favoured. The fourth-order constant that is left isn't calculated. In a metal it is usually some hundredths of a MJ/m³, but can be much more where an atom has a large orbital moment.", "The remaining notes are on the crystal's structure and ground state.", "The V ions lie on a symmetry axis and, by a rough count from the net moment, may have their d level partly filled. Uniform strains that split it led to no clearly lower state, but no run started from a Jahn–Teller distortion that alternates from ion to ion. So r²SCAN could have missed a gap that needs such a distortion, or an order of the orbitals or charges."]}, "run_times": {"this_property": ["r²SCAN single point with force-theorem magnetic anisotropy (10 atoms, 6×6×6 k-mesh, spin-polarised): 46 s on 4 vCPUs (AMD EPYC)."]}}